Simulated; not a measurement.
{"formula": "CsErZnSe3", "space_group": "Cmcm", "property": "dielectric response", "method": {"name": "r²SCAN perturbation theory for the field, and r²SCAN+rVV10 finite displacements for the vibrations, at 0 K", "program": "our DFT code", "known_error": "In our tests against measurements, in r²SCAN, electronic permittivities of main-group and closed-shell compounds were typically 4% too high (65 crystals), and static ones under 20 were 4% off (85, mostly measured at room temperature), but no tested crystal had 4f in the core without being an oxide."}, "notes": ["The indices and the reflectance, at normal incidence, hold well below the gap and above the vibrations, and the polarisability is by Clausius and Mossotti's relation. A single permittivity is a mean over directions, and the single index and the reflectance follow from the mean electronic permittivity. The principal indices are listed lowest first, and the birefringence is their spread.", "Tensors have x along a and y in the plane of a and b, and a Born tensor is that of the atom at its site's listed position, with a row for each direction of the field. An element's sites are numbered in the structure's order.", "The listed frequencies are harmonic, at Γ and transverse, with each degenerate set given once. Stability away from Γ wasn't calculated.", "The remaining notes are on the crystal's structure and ground state.", "Er is calculated as trivalent, with its 4f electrons held in the core, so their moment and levels are left out. Its PAW file is pslibrary's, regenerated with an added f projector that was set by agreement with VASP.", "The gap in r²SCAN+rVV10 is usually too narrow, but the 4f levels that are left out, above all Pr's and Tb's, can really lie inside a wide gap, and make the real one narrower still."], "values": {"static_permittivity": 10.3, "electronic_permittivity": 5.06, "ionic_permittivity": 5.28, "refractive_index": 2.25, "principal_refractive_indices": [2.046, 2.34, 2.349], "birefringence": 0.303, "reflectance_below_the_gap": 0.148, "electronic_polarisability_Å3_per_formula_unit": 24.0, "static_permittivity_tensor": [[12.2, 0, 0], [0, 6.73, 0], [0, 0, 12.1]], "electronic_permittivity_tensor": [[5.47, 0, 0], [0, 4.18, 0], [0, 0, 5.52]], "born_charges_e": [{"site": "Cs", "mean": 1.42, "tensor": [[1.11, 0, 0], [0, 1.91, 0], [0, 0, 1.25]]}, {"site": "Er", "mean": 3.49, "tensor": [[4.34, 0, 0], [0, 1.73, 0.38], [0, 0.49, 4.4]]}, {"site": "Zn", "mean": 1.54, "tensor": [[1.93, 0, 0], [0, 0.81, 0], [0, 0, 1.86]]}, {"site": "Se1", "mean": -2.21, "tensor": [[-2.27, 0, 0], [0, -1.17, 0], [0, 0, -3.17]]}, {"site": "Se2", "mean": -2.12, "tensor": [[-2.55, 0, 0], [0, -1.64, 0.07], [0, 0.17, -2.17]]}], "infrared_active_frequencies_cm-1": [38, 57, 63, 76, 83, 84, 97, 111, 129, 149, 159, 168, 170, 173, 221, 235], "permittivity_that_each_adds": [0.09, 0.05, 0.16, 0.3, 0.07, 0.29, 0.73, 0.0, 1.84, 0.68, 0.29, 0.0, 0.43, 0.14, 0.11, 0.09], "other_optical_frequencies_cm-1": [47, 52, 52, 53, 77, 81, 87, 127, 128, 131, 148, 158, 159, 172, 190, 199, 236], "highest_polar_longitudinal_frequency_cm-1": 247}, "structure": {"cell": {"a": 4.092, "b": 15.799, "c": 10.8}, "sites": [["Cs", "4c", 0, 0.2587, 0.25], ["Er", "4a", 0, 0, 0], ["Zn", "4c", 0, 0.5407, 0.25], ["Se", "4c", 0, 0.946, 0.25], ["Se", "8f", 0, 0.3817, 0.5564]], "relaxed_in": "r²SCAN+rVV10", "starting_structure": "a measured one from the Crystallography Open Database"}, "ground_state": {"method": "r²SCAN+rVV10", "program": "our DFT code", "energy_above_hull_meV_per_atom": 0, "magnetic_order_without_4f_moments": "none"}, "notes_on_the_results": {"notes": ["Of the 5.28 that the ions add to the mean permittivity, 1.84 comes from the vibration at 129 cm⁻¹ (kinetic energy 62% Se and 33% Er), 0.73 from that at 97 cm⁻¹ (43% Er, 39% Se and 17% Zn) and 0.68 from that at 149 cm⁻¹ (52% Se and 38% Er). The lowest vibration that adds 0.1 or more is at 63 cm⁻¹ (37% Cs, 34% Er and 27% Se), and adds 0.16. The polar vibrations' mean frequency, weighted by what each adds and taken over inverse squares, is 112 cm⁻¹. That leaves out those under 57 cm⁻¹, which together add only 0.09.", "The lowest optical vibration's kinetic energy is 41% Cs, 33% Er and 25% Se, and the highest one's 61% Zn and 39% Se.", "The structure's symmetry forbids piezoelectricity."]}, "run_times": {"this_property": ["Our DFT code, r²SCAN+rVV10 finite-difference Γ-point phonons with their ground state (12 atoms, 81 k-points): 7.8 min on 16 vCPUs (AMD EPYC).", "Our DFT code, r²SCAN DFPT permittivity and Born charges with their ground state (12 atoms, 81 k-points, 768-point k-mesh for the field's response in a reduced basis): 7.6 min on 16 vCPUs (Intel Xeon).", "Together these used 4.1 vCPU-hours."]}}